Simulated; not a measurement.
{"formula": "Pr3AsS5Cl2", "space_group": "Cc", "property": "surface energy and band edges", "of": {"face": "(1 0 0)", "terminations": ["S, with As at 0.76 Å beneath it as cut", "S, with Pr at 1.90 Å beneath it as cut"]}, "method": {"name": "r²SCAN on a slab", "program": "our DFT code"}, "notes": ["The cut breaks 8.1 Pr–S (3.01 to 3.03 Å) and 4.0 As–S (2.27 Å) bonds per nm², for the two new faces together.", "The slab's two sides differ, so its energy and stress are their means, and any pair of numbers is in the order of the terminations.", "The slab is bare and stoichiometric. A learned potential (PET-OMat) chose its cut.", "The remaining notes are on the crystal's structure and ground state.", "Pr is calculated as trivalent, with its 4f electrons held in the core, so their moment and levels are left out. Its PAW file is pslibrary's, regenerated with an added f projector that was set by agreement with VASP.", "The gap in r²SCAN is usually too narrow, but the 4f levels that are left out, above all Pr's and Tb's, can really lie inside a wide gap, and make the real one narrower still."], "caution": "Some of these results are doubtful; see the notes after them.", "structure": {"cell": {"a": 22.158, "b": 6.982, "c": 7.1, "beta": 98.95}, "sites": [["Pr", "4a", 0, 0.2025, 0], ["Pr", "4a", 0.1533, 0.208, 0.6494], ["Pr", "4a", 0.2997, 0.2105, 0.1339], ["As", "4a", 0.4536, 0.1902, 0.9435], ["S", "4a", 0.0304, 0.4235, 0.6646], ["S", "4a", 0.0736, 0.0546, 0.3287], ["S", "4a", 0.2295, 0.0553, 0.3947], ["S", "4a", 0.3864, 0.0499, 0.4705], ["S", "4a", 0.4187, 0.4164, 0.1294], ["Cl", "4a", 0.1606, 0.3925, 0.0153], ["Cl", "4a", 0.2845, 0.3993, 0.7682]], "relaxed_in": "r²SCAN", "starting_structure": "a calculated one from the Materials Project", "slab": {"atoms": 44, "thickness_A": 21.9, "surface_cell": {"a": 6.98, "b": 7.1, "gamma": 90.0}}}, "values": {"mean_surface_energy_J_per_m2": null, "ionisation_energy_eV": null, "electron_affinity_eV": null}, "ground_state": {"method": "r²SCAN", "program": "our DFT code", "energy_above_hull_meV_per_atom": 0, "magnetic_order_without_4f_moments": "none"}, "notes_on_the_results": {"notes": ["As cut, the slab has an electric field inside, from a polar cut or from charge that passes between its sides, and it wasn't relaxed. Another termination of this face needn't have one. Such a field tilts a slab's levels, and makes its energy depend on its thickness. So its figures are unreliable, and none is given as a value."], "on_the_method": {"known_error": "None applies, since it gives no value."}}, "run_times": {"this_property": ["The learned potential PET-OMat, first guess at the structure, which DFT may not use (22 atoms): 10 s on 4 vCPUs (Intel Xeon).", "The learned potential PET-OMat, screening and relaxations of candidate slabs, 6 runs (at most 128 atoms): from 71 s (1 face) to 7.3 min (14 faces) on 16 vCPUs (AMD EPYC), summing to 17 min.", "Our DFT code, r²SCAN single point, 29 runs: from 22 s (44 atoms, 16 k-points) to 9.1 min (132 atoms, 20 k-points, cell with vacuum) on 16 vCPUs (AMD EPYC), summing to 54 min.", "Our DFT code, r²SCAN single point, 6 runs (22 atoms): from 23 s to 34 s (both of those: 24 k-points) on 4 vCPUs (AMD EPYC), summing to 2.8 min.", "Our DFT code, r²SCAN relaxation in a fixed cell, 4 runs (3 k-points, cell with vacuum): from 57 s (66 atoms, 6 steps) to 2.0 min (110 atoms, 9 steps) on 16 vCPUs (AMD EPYC), summing to 5.8 min.", "Our DFT code, r²SCAN single point with band energies, 2 runs (110 atoms, 3 k-points, bands at 11 k-points, cell with vacuum): 2.7 to 3.0 min each on 16 vCPUs (AMD EPYC).", "Our DFT code, r²SCAN single point with band energies, 2 runs (22 atoms, bands at 1 k-point): 19 s (15 k-points) and 21 s (25 k-points) on 4 vCPUs (AMD EPYC).", "Our DFT code, HSE06 single point with band energies (22 atoms, 25 k-points, bands at 3 k-points): 4.2 min on 32 vCPUs (AMD EPYC).", "Our DFT code, HSE06 single point, 2 runs (66 atoms, 2 k-points, cell with vacuum): 11 to 14 min each on 32 vCPUs (AMD EPYC).", "Together these used 38 vCPU-hours.", "These runs were for 12 cuts of its faces together."]}}